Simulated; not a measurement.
{"formula": "Ca2CoIrO6", "space_group": "P-1", "property": "refractive index and optical absorption", "method": {"name": "r²SCAN+U by independent particles, moved to HSE06's gap, without excitons, local fields, phonons or spin–orbit coupling", "program": "dft", "known_error": "We have no test on magnets, and in our tests on 54 other crystals with direct gaps over 1.2 eV, it missed the refractive index measured below the gap by 3% on average."}, "notes": ["In a magnet one shift for all transitions is crude, and those within an ion's own shell, which colour many such crystals, are missing. If p, d or f levels of Ir form a band edge, spin–orbit coupling mixes them, which can brighten a weak or forbidden transition, though not one that parity forbids.", "Spin–orbit coupling, which is left out, may change the gap and this spectrum.", "The onsets share the error of HSE06's gap. In our tests on 44 magnetic insulators of 3d metals, HSE06 missed the measured gap, mostly an edge of absorption, by 0.7 eV on average, and was usually too wide.", "The remaining notes are on the crystal's structure and ground state.", "The crystal's structure is within 0.1 Å of space group C2/m.", "With spin–orbit coupling a gap in r²SCAN+U is usually too narrow, so it needn't be nearer the real one than the gap without.", "The magnetic orders were compared without spin–orbit coupling, which is strong on Ir, and can change which is lowest.", "r²SCAN+U can choose the wrong magnetic order, or give one to a crystal that really has none.", "With a U, an order of the d orbitals can distort a crystal far more than it really does."], "caution": "Some of these results are doubtful; see the notes after them.", "structure": {"cell": {"a": 5.422, "b": 5.446, "c": 5.488, "alpha": 90.52, "beta": 119.33, "gamma": 119.76}, "sites": [["Ca", "2i", 0.4819, 0.2475, 0.7315], ["Co", "1a", 0, 0, 0], ["Ir", "1g", 0, 0.5, 0.5], ["O", "2i", 0.0086, 0.8002, 0.3152], ["O", "2i", 0.1051, 0.7426, 0.8406], ["O", "2i", 0.4862, 0.6859, 0.6819]], "relaxed_in": "r²SCAN+U (U = 2.3 eV on Co)", "starting_structure": "a calculated one from the Alexandria database"}, "values": {"refractive_index_at_long_wavelengths": 2.82, "electronic_permittivity": 7.94, "refractive_index_at_589_nm": 2.66, "refractive_index_at_589_nm_by_polarisation": {"at 32° from b": 2.79, "nearly perpendicular to the ab plane": 2.6, "at 6° from a": 2.6}, "birefringence_at_long_wavelengths": 0.24, "birefringence_at_589_nm": 0.196, "abbe_number": null, "onset_of_direct_absorption_at_1_per_μm_eV": 1.53, "onset_above_band_gap_eV": 0.09, "onset_of_direct_absorption_at_10_per_μm_eV": 1.64, "direct_absorption_at_589_nm_per_μm": 40, "efficiency_of_an_ideal_solar_cell_0.5_μm_thick_by_direct_absorption_percent": 29.7}, "ground_state": {"method": "r²SCAN+U", "program": "dft", "energy_above_hull_meV_per_atom": 33, "magnetic_order": "antiferromagnetic"}, "notes_on_the_results": {"notes": ["Every transition is moved up by 0.71 eV, which makes the least direct gap 1.47 eV, as in HSE06. The band gap in HSE06 is 1.43 eV, and without phonons nothing is absorbed between the two.", "The transition across r²SCAN+U's least direct gap is forbidden or nearly so: its Kane energy 2|p|²/m is under 0.01 eV. No transition at that point up to 3.0 eV higher has a mean Kane energy of 1 eV.", "The polarisations' onsets lie close together: their spread, from where one reaches 1 per μm to where all do, is 0.06 eV.", "Up to 8 eV, the mean ε₂, smoothed by 0.1 eV, has peaks of 11 at 2.0 eV, 6.3 at 3.3 eV and 4.2 at 5.8 eV.", "Light of 589 nm lies above the direct gap, so the index there is the real part of a complex one, which we haven't tested and which can change fast with the wavelength. The mean index doesn't rise from 656 nm to 486, where it is 3.59 and 2.05, so it has no Abbe number.", "Sunlight (AM1.5G) offers 31.5 mA/cm² above the band gap of 1.43 eV, of which a film 500 nm thick on a mirror, with no reflection at its front, absorbs 28.5. With only the radiative loss of a perfect absorber with that gap, a film's efficiency would be 29.7%.", "HSE06 can hold up moments and open a false gap in a compound of a 4d or 5d metal that is really a metal, as many ruthenates and molybdates are.", "The remaining notes are on the crystal's structure and ground state.", "The crystal's relaxation began in space group C2/m with 10 atoms in the primitive cell, and didn't keep that symmetry.", "Another structure of this formula, one from the Materials Project in space group P2_1/c, lies 26 meV per atom below the crystal.", "The crystal has moments on Ir, which has no U, and in our tests on such compounds the gap in r²SCAN+U was typically a third of HSE06's."]}, "run_times": {"this_property": ["HSE06 single point with band energies (20 atoms, 32 k-points, bands at 1 k-point, spin-polarised): 50 s on 16 vCPUs (AMD EPYC).", "r²SCAN+U single point with independent-particle optics (20 atoms, 180 k-points, 184 bands, k·p interpolation between the k-points, spin-polarised): 2.5 min on 16 vCPUs (AMD EPYC).", "r²SCAN+U single point with independent-particle optics (20 atoms, 180 k-points, 1 k-point for the optics, 66 empty bands, spin-polarised): 2.2 min on 16 vCPUs (AMD EPYC).", "Together these used 87 vCPU-minutes."]}}